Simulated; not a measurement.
{"formula": "GaAl3N4", "space_group": "Pmn2_1", "property": "point defect", "of": {"defect": "N on Al's site", "site": ["Al", "2a", 0, 0.8314, 0.4996]}, "method": {"name": "HSE06 supercell at one k-point, with the atoms held where r²SCAN left them after a search in PBEsol, and corrected for its size", "program": "VASP 6.6.1, with our DFT code for the band gap and the permittivities, and pydefect 0.10.1 for the correction", "known_error": "This sort of defect wasn't checked systematically, but donors' levels deeper than 0.1 eV were 0.3 eV from measured ones on average, and anion vacancies' 0.5 eV."}, "notes": ["Only the nearest neighbours are listed, so longer bonds may be left out.", "The remaining notes are on the crystal's structure and ground state.", "The gap in r²SCAN is typically 20 to 30% too narrow, by our tests."], "caution": "Some of these results are doubtful; see the notes after them.", "values": {"host_band_gap_eV": 4.96, "stable_charges": null, "transition_levels": [{"charges": "+2/+1", "above_valence_band_eV": 1.27, "below_conduction_band_eV": 3.7}, {"charges": "+1/0", "above_valence_band_eV": 2.25, "below_conduction_band_eV": 2.71}, {"charges": "0/-1", "above_valence_band_eV": 2.7, "below_conduction_band_eV": 2.27}, {"charges": "-1/-3", "above_valence_band_eV": null, "below_conduction_band_eV": null}, {"charges": "-3/-4", "above_valence_band_eV": 4.79, "below_conduction_band_eV": 0.18}]}, "structure": {"cell": {"a": 6.248, "b": 5.41, "c": 5.039}, "sites": [["Ga", "2a", 0, 0.1661, 0], ["Al", "2a", 0, 0.8314, 0.4996], ["Al", "4b", 0.2499, 0.3339, 0.4995], ["N", "2a", 0, 0.1651, 0.3899], ["N", "2a", 0, 0.8248, 0.876], ["N", "4b", 0.2444, 0.6631, 0.3758]], "relaxed_in": "r²SCAN", "starting_structure": "a calculated one from the Alexandria database"}, "ground_state": {"method": "r²SCAN", "program": "our DFT code", "energy_above_hull_meV_per_atom": 2, "magnetic_order": "none"}, "notes_on_the_results": {"notes": ["Charges from +2 to −4 were calculated, in a supercell of 64 atoms whose images lie 9.7 Å apart. There, at one mean-value k-point, away from Γ, VASP relaxed 26 defect structures with PBEsol, and then, with r²SCAN, the best at each charge that the defect held. A relaxation stops, often at its first step in the second functional, once it is predicted to gain under 4 meV more in the first or 8 meV in the second, and that gain is counted. One that runs out of steps may have up to 50 meV left. The size correction (after Kumagai and Oba) uses a static permittivity of 8.1 to 9.4 by axis. Of two sites it is on the one that is lowest at a charge of +2, by 0.11 eV in PBEsol. Its other charges were started only there, and on another site its levels may differ.", "VASP then ran HSE06 on seven of the defect's structures and on the perfect cell, with the atoms held. Those are the states that were stable in r²SCAN or might become so, and the hybrid hasn't tested any other charge. The valence-band top is the perfect cell's highest level, moved by r²SCAN's step from its k-point to the true top, and the gap of 5.0 eV is HSE06's by our DFT code.", "The study in r²SCAN has these doubts. The closed shell at a charge of −2 came out unstable beside a stable open one, from whose structure it wasn't started. So a lower form or spin of it may have been missed, and its energy and levels aren't settled. The hybrid ran only on its structures, so a level beside a charge of −2 isn't settled here either.", "As the Fermi level rises through the gap, the defect's charge seems to go from +2 to +1, then 0, then −1, then −3, then −4. (+2/+1) lies 1.27 eV above the valence-band top and 3.70 eV below the conduction-band bottom. (+1/0) lies 2.25 eV above the valence-band top and 2.71 eV below the conduction-band bottom. (0/−1) lies 2.70 eV above the valence-band top and 2.27 eV below the conduction-band bottom. (−1/−3) isn't settled, and came out 3.86 eV above the valence-band top and 1.10 eV below the conduction-band bottom. It takes more than one electron at once (negative U), and there the charge −2 lies 0.57 eV higher. (−3/−4) lies 4.79 eV above the valence-band top and 0.18 eV below the conduction-band bottom.", "Counting from the valence-band top, the study from r²SCAN's energies, in the same gap, has (+2/+1) at 1.18 eV; (+1/0) at 2.38 eV; (0/−1) at 2.63 eV; (−1/−3) at 3.87 eV; (−3/−4) at 4.89 eV. Not all of that study's levels are settled.", "At a charge of +2, it has 4 N at 1.56 Å, where Al had 4 N at 1.89 Å. At a charge of +1, with one unpaired electron and 79% of the atoms' spin on two N, it has 3 N at 1.49 Å, where Al had 4 N at 1.89 Å (of which 1 N is now 2.41 Å away), and lies 0.4 Å off the site. At a charge of 0, it has 3 N at 1.56 Å, where Al had 4 N at 1.89 Å (of which 1 N is now 2.78 Å away). At a charge of −1, with one unpaired electron and 75% of the atoms' spin on one N, it has 2 N at 1.48 Å, where Al had 4 N at 1.89 Å (of which 2 N are now 2.65 to 2.75 Å away), and lies 0.6 Å off the site, and one N atom has moved 0.7 Å away from the defect's site. At a charge of −3, with one unpaired electron and 67% of the atoms' spin on one N, it has 1 N at 1.42 Å, where Al had 4 N at 1.89 Å (of which 3 N are now 2.63 to 3.26 Å away), and lies 1.4 Å off the site, and one N atom has moved 0.7 Å away from the defect's site.", "At a charge of −3, HSE06 leaves a force of 0.8 eV/Å, net of any in the perfect cell, on an atom, so that state might gain up to some tenths of an eV by relaxing.", "That near the conduction-band bottom, and at so high a charge, (−3/−4) may not lie in the gap at all, given the error of the correction for the cell's size.", "HSE06 often makes so wide a gap too narrow, by a few tenths of an eV or, in the widest, by over 2 eV, so levels may lie further from one edge or both than is given, and one just inside the true gap may be missed."]}, "run_times": {"this_property": ["Our DFT code, r²SCAN single point (16 atoms, 54 k-points): 5 s on 4 vCPUs (AMD EPYC).", "Our DFT code, HSE06 single point (16 atoms, 36 k-points): 19 s on 16 vCPUs (AMD EPYC).", "Our DFT code, r²SCAN single point with band energies (16 atoms, 108 k-points, bands at 4 k-points): 7 s on 4 vCPUs (AMD EPYC).", "Our DFT code, r²SCAN DFPT Γ-point phonons, permittivity and Born charges with their ground state (16 atoms, 54 k-points, further k-points of its own for the field's response): 25 s on 16 vCPUs (AMD EPYC).", "pydefect, finite-size charge corrections, 33 runs: 2 to 3 s each on 4 vCPUs (AMD EPYC), summing to 81 s.", "Its runs, timed or not, include those on the perfect crystal, and the semilocal search for the defect's structures."]}}